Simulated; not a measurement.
{"formula": "Fe5P6TeO24", "space_group": "P1", "property": "orbital make-up of the electronic states", "method": {"name": "r²SCAN+U (U = 2.5 eV on Fe), with Löwdin's projections of the states", "program": "our DFT code", "known_error": "In our tests on eleven compounds of Cr to Ni, VASP's U, which acts on other orbitals than our DFT code's, gave the d states 1 to 9 points more of the valence edge, in one made the lowest empty state another band's, and moved the d states' centre up by up to 0.4 eV and the anion's p down by up to 0.6 in the five where those were compared, while another choice of orbitals often changes a share by 10 to 60% of itself."}, "notes": ["Our DFT code projects the states on free atoms' orbitals, made orthogonal by Löwdin's method, and our own script averages over energy, so counts and shares are approximate.", "A shell's centre is the mean energy of the middle 80% of its filled states, over all its element's atoms, and its marks are the means around their 10% and 90% points. Its count includes its share of the bonds, so a formally empty shell has one too.", "Energies are from the valence-band top, and states are counted down to −12 eV, or −17 for Te 5s. A shell may have gaps between its marks, so its centre is a mean and needn't be a level. Weight in a distant band can pull a mark far out, and the centre too.", "The U lowers the filled states of the shell that it acts on and raises the empty ones, so these figures depend on its size.", "The shares of the highest filled and the lowest empty state are means over any states that are degenerate with them. Those within 0.3 eV can differ, since a flatter band nearby can outweigh that state.", "The rest of the states lies in shells that aren't named, such as most elements' outer s, or in no orbital, as between the atoms. Most metals' empty p shells aren't projected on, so their neighbours' counts and shares take in part of that weight.", "These states are calculated without spin–orbit coupling, which would split Te 5p.", "The remaining notes are on the crystal's structure and ground state.", "In our tests on oxides, the gap in r²SCAN with a U missed measured ones by 0.5 eV on average, and was about as often too wide as too narrow.", "r²SCAN+U can choose the wrong magnetic order, or give one to a crystal that really has none.", "With a U, an order of the d orbitals can distort a crystal far more than it really does."], "caution": "Some of these results are doubtful; see the notes after them.", "structure": {"cell": {"a": 8.462, "b": 8.513, "c": 8.528, "alpha": 60.98, "beta": 61.19, "gamma": 61.21}, "sites": [["Fe", "1a", 0, 0, 0], ["Fe", "1a", 0.1384, 0.1408, 0.1424], ["Fe", "1a", 0.3497, 0.3486, 0.351], ["Fe", "1a", 0.4951, 0.4947, 0.4972], ["Fe", "1a", 0.6402, 0.6417, 0.6433], ["P", "1a", 0.0507, 0.4445, 0.7428], ["P", "1a", 0.2486, 0.9487, 0.5387], ["P", "1a", 0.4425, 0.7415, 0.0519], ["P", "1a", 0.5354, 0.249, 0.9502], ["P", "1a", 0.7421, 0.0494, 0.4436], ["P", "1a", 0.946, 0.5352, 0.2512], ["Te", "1a", 0.8489, 0.8494, 0.852], ["O", "1a", 0.0354, 0.5969, 0.8068], ["O", "1a", 0.047, 0.2571, 0.9091], ["O", "1a", 0.0786, 0.9389, 0.7399], ["O", "1a", 0.1046, 0.5002, 0.3103], ["O", "1a", 0.1808, 0.9874, 0.385], ["O", "1a", 0.248, 0.4213, 0.5905], ["O", "1a", 0.2529, 0.9059, 0.0512], ["O", "1a", 0.3053, 0.107, 0.5074], ["O", "1a", 0.3828, 0.1803, 0.9856], ["O", "1a", 0.4003, 0.752, 0.5685], ["O", "1a", 0.4203, 0.586, 0.2455], ["O", "1a", 0.5014, 0.3041, 0.1099], ["O", "1a", 0.5106, 0.6765, 0.8879], ["O", "1a", 0.5625, 0.4038, 0.7557], ["O", "1a", 0.5888, 0.245, 0.4204], ["O", "1a", 0.5929, 0.8074, 0.0399], ["O", "1a", 0.6753, 0.8874, 0.5049], ["O", "1a", 0.7382, 0.0806, 0.9397], ["O", "1a", 0.7484, 0.562, 0.4037], ["O", "1a", 0.8061, 0.0317, 0.5976], ["O", "1a", 0.8894, 0.5098, 0.6729], ["O", "1a", 0.9084, 0.0504, 0.2562], ["O", "1a", 0.9374, 0.7372, 0.0828], ["O", "1a", 0.9831, 0.3844, 0.1812]], "relaxed_in": "r²SCAN+U (U = 2.5 eV on Fe)", "starting_structure": "a calculated one from the Materials Project"}, "values": {"filled_shells": {"Fe 3d": {"electrons_per_atom": 5.8, "centre_eV": -5.45, "lower_mark_eV": -8.4, "upper_mark_eV": -1.5}, "P 3p": {"electrons_per_atom": 1.0, "centre_eV": -6.31, "lower_mark_eV": -8.4, "upper_mark_eV": -3.5}, "Te 5s": {"electrons_per_atom": 1.4, "centre_eV": -9.9, "lower_mark_eV": -13.4, "upper_mark_eV": -0.4}, "Te 5p": {"electrons_per_atom": 1.6, "centre_eV": -7.96, "lower_mark_eV": -10.3, "upper_mark_eV": -4.0}, "O 2p": {"electrons_per_atom": 5.1, "centre_eV": -4.17, "lower_mark_eV": -8.1, "upper_mark_eV": -1.7}}, "shares_within_0.3_eV_of_the_valence_band_top_percent": {"Fe 3d": 92, "O 2p": 6, "the rest": 2}, "shares_within_0.3_eV_of_the_conduction_band_bottom_percent": {"O 2p": 59, "Te 5s": 25, "Fe 3d": 7, "P 3p": 2, "Te 5p": 1, "the rest": 7}, "shares_of_the_highest_filled_state_percent": {"Fe 3d": 92, "O 2p": 6, "the rest": 2}, "shares_of_the_lowest_empty_state_percent": {"O 2p": 52, "Te 5s": 23, "Fe 3d": 12, "P 3p": 2, "Te 5p": 1, "the rest": 10}, "other_spins_edge_below_the_valence_band_top_eV": 0.34, "other_spins_edge_above_the_conduction_band_bottom_eV": 1.58, "top_and_bottom_have_opposite_spins": false}, "ground_state": {"method": "r²SCAN+U", "program": "our DFT code", "energy_above_hull_meV_per_atom": 62, "magnetic_order": "ferrimagnetic"}, "notes_on_the_results": {"notes": ["What a shell has below the lowest energy that is counted, as in the 2s bands of N, O and F, is left out, so its count can be short. That limit may run through a band here, so the marks and centres of Te 5p may depend on it.", "The remaining notes are on the crystal's structure and ground state.", "The crystal's structure is within 0.1 Å of space group R3.", "The crystal's relaxation began in space group R3 with 36 atoms in the primitive cell, and didn't keep that symmetry.", "The electrons with a U may settle in several states, and this is the lowest that a search found in this cell.", "The ground state's band edges weren't searched for again with spin–orbit coupling, so its gap with that may be too wide."]}, "run_times": {"this_property": ["Our DFT code, r²SCAN+U single point with density of states (36 atoms, 4×4×4 k-mesh, 8×8×8 k-mesh for the density of states, spin-polarised): 12 min on 16 vCPUs (AMD EPYC)."]}}